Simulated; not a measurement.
{"formula": "Y2HgS4", "space_group": "Fd-3m", "property": "electric field gradients and quadrupole couplings", "method": {"name": "r²SCAN+rVV10", "program": "dft", "known_error": "In our tests on 74 crystals, 83 quadrupole couplings of various elements lay typically 10% from the measured ones, and within 25% four times in five, though small ones can be far off."}, "notes": ["The gradients are for atoms at rest. Vzz is the tensor's principal value of largest size. A coupling is the size of eQVzz/h, for the isotope's tabulated quadrupole moment Q (Stone, IAEA, INDC(NDS)-0833, 2021).", "Spin–orbit coupling is left out, which can move the gradients at and beside Hg. In our tests it moved some heavy elements' by next to nothing, and Bi's in Bi₂Se₃ by over half.", "The remaining notes are on the crystal's structure and ground state.", "Without spin–orbit coupling, a narrow gap in r²SCAN+rVV10 of a compound of Sb, Te, Hg or Tl can be too wide as well as too narrow."], "values": {"sites": {"Y": {"Vzz_1e21_V_per_m2": -0.111, "asymmetry": 0.0}, "Hg": {"Vzz_1e21_V_per_m2": 0.0}, "S": {"Vzz_1e21_V_per_m2": 8.34, "asymmetry": 0.0, "Vzz_axis": "along ⟨111⟩ (towards a neighbouring Hg)", "isotope": "33S", "quadrupole_coupling_size_MHz": 14.0, "highest_NQR_line_MHz": 7.0}}}, "structure": {"origin_choice": 2, "cell": {"a": 11.225}, "sites": [["Y", "16c", 0, 0, 0], ["Hg", "8b", 0.375, 0.375, 0.375], ["S", "32e", 0.2428, 0.2428, 0.2428]], "relaxed_in": "r²SCAN+rVV10", "starting_structure": "a calculated one, made by putting other elements into a structure from the Materials Project or the Crystallography Open Database and relaxing it with the learned potential PET-OMat"}, "ground_state": {"method": "r²SCAN+rVV10", "program": "dft", "energy_above_hull_meV_per_atom": 28, "magnetic_order": "none"}, "notes_on_the_results": {"notes": ["Among the atoms of S, Vzz lies along 4 different directions.", "By Löwdin's projections, S's p orbital along the axis of Vzz holds 1.56 electrons, and the two across it 1.67 each on average. These counts move charge from anions to cations, so they compare only between sites with like neighbours, and to about 0.03 electron. In our tests an imbalance of under 0.2 electron followed the gradient poorly."]}, "run_times": {"this_property": ["r²SCAN+rVV10 single point with electric field gradients (14 atoms, 5×5×5 k-mesh): 22 s on 4 vCPUs (Intel Xeon).", "r²SCAN+rVV10 single point (14 atoms, 5×5×5 k-mesh): 17 s on 4 vCPUs (Intel Xeon).", "Together these used 2.6 vCPU-minutes."]}}